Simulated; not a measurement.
{"formula": "CeUCl6", "space_group": "P-6", "property": "effective masses", "method": {"name": "r²SCAN+U without spin–orbit coupling or phonons, as the bare bands' conductivity masses, averaged over each edge's carriers at 300 K", "program": "The DFT code and BoltzTraP2 26.3.1"}, "notes": ["A carrier's mass is the harmonic mean over directions.", "The distance to the next band is the least at one k-point, among the states within 0.1 eV of the edge.", "The moments are held in their order, which a real crystal may have lost at 300 K. Another order, even of nearly the same energy, can halve or double a heavy mass.", "Values are capped at 50 mₑ. A heavier mass is only rough, and the interpolation's noise can make it far too light.", "These masses can depend strongly on the U, and with the same U two codes differed by a quarter in one of our tests. Real carriers in such a crystal may hop as small polarons, which are left out.", "In reality an actinide's 5f bands are much changed by spin–orbit coupling and by correlation, which are left out, so the figures for any edge that is made of them are only a rough guide.", "The remaining notes are on the crystal's structure and ground state.", "The ground state's moments on uranium are the spins alone, without the orbital moments that spin–orbit coupling brings. The real moments on uranium, and their order, may be quite different, or they may vanish.", "In our tests on UO₂, CeO₂ and CeF₃, the gap in r²SCAN+U was about 1 to 3 eV too narrow (against the measured gaps in Chen and Kaltsoyannis, J. Phys. Chem. C 126, 11426, 2022; Lukens et al., Chemical Science, 2023; and Itoh et al., Journal of Luminescence, 2009).", "With spin–orbit coupling a gap in r²SCAN+U is usually too narrow, so it needn't be nearer the real one than the gap without.", "r²SCAN+U can choose the wrong magnetic order, or give one to a crystal that really has none."], "caution": "Some of these results are doubtful; see the notes after them.", "structure": {"cell": {"a": 7.52, "c": 4.321}, "sites": [["Ce", "1a", 0, 0, 0], ["U", "1d", "1/3", "2/3", 0.5], ["Cl", "3j", 0.056, 0.4197, 0], ["Cl", "3k", 0.2763, 0.2472, 0.5]], "relaxed_in": "r²SCAN+U (U = 1 eV on Ce and 1 eV on uranium)", "starting_structure": "a calculated one from the Open Quantum Materials Database"}, "values": {"electron_mass_mₑ": "over 50", "electron_masses_by_direction_mₑ": {"in the ab plane": "over 50", "along c": 27}, "electron_density_of_states_mass_mₑ": 21, "effective_density_of_conduction_states_at_300_K_per_cm3": 2.4e+21, "distance_to_the_next_conduction_band_of_its_spin_eV": 0.0, "hole_mass_mₑ": 18, "hole_masses_by_direction_mₑ": {"in the ab plane": "over 50", "along c": 6.1}, "hole_density_of_states_mass_mₑ": 14, "effective_density_of_valence_states_at_300_K_per_cm3": 1.3e+21, "distance_to_the_next_valence_band_of_its_spin_eV": 0.01}, "ground_state": {"method": "r²SCAN+U", "program": "dft", "energy_above_hull_meV_per_atom": 0, "magnetic_order": "antiferromagnetic"}, "notes_on_the_results": {"notes": ["Electrons: 1600 mₑ in the ab plane and 26.9 along c, with a harmonic mean of 78. Their density-of-states mass, with all bands and valleys, is 20.9 mₑ. At the edge's own wavevector, the next band of its spin lies 0.06 eV higher. Among the states within 0.1 eV of the edge, that vertical distance falls to zero.", "Holes: 700 mₑ in the ab plane and 6.07 along c, with a harmonic mean of 17.9. Their density-of-states mass, with all bands and valleys, is 13.9 mₑ. At the edge's own wavevector, the next band of its spin lies 0.06 eV lower. Among the states within 0.1 eV of the edge, that vertical distance falls to about 0.01 eV.", "The gap of these bands, 0.78 eV, is well under HSE06's, 2.54, so their edges may be other states than the real ones, or have other shapes.", "The conduction band may be cerium's 4f, which r²SCAN misplaces.", "The magnetic cell is twice as large as the crystal's primitive cell. That folds the bands, so the next band can be the same one, brought from another wavevector.", "The remaining notes are on the crystal's structure and ground state.", "An order of the f orbitals strains the crystal by up to 0.4% and shifts atoms by up to 0.02 Å, which is averaged out in the structure that is given."], "on_the_method": {"known_error": "We have no test on magnets or on bands as narrow as its electrons' and holes', whose masses depend strongly on the functional and the U, and whose real carriers often hop as small polarons."}}, "run_times": {"this_property": ["r²SCAN+U single point with band energies, 5 runs (16 atoms, 100 k-points, spin-polarised): from 4.4 min (bands at 62 k-points) to 9.9 min (bands at 320 k-points) on 16 vCPUs (Intel Xeon), summing to 33 min.", "BoltzTraP2, band interpolation and Boltzmann transport (16 atoms, 12 bands, 213 irreducible k-points): 4 s on 4 vCPUs (AMD EPYC).", "Together these used 8.9 vCPU-hours."]}}